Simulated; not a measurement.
{"formula": "InS", "space_group": "Pnnm", "property": "lattice thermal conductivity", "of": {"temperature_K": 300}, "method": {"name": "the phonons' Boltzmann equation with three-phonon, four-phonon and isotope scattering, and wave-like tunnelling between branches, on forces from r²SCAN", "program": "The DFT code, phono3py 4.13 and FourPhonon 1.3, with our own scripts for the force constants", "known_error": "In our test of r²SCAN near 300 K on 44 crystals that are bonded in three dimensions, it lay typically 13% above single crystals' measured values and 50% above polycrystals', and one in ten was off by a factor of 2."}, "notes": ["The conductivity is a mean over directions, for the perfect lattice as it is at 0 K, whether or not that survives to this temperature.", "The force constants were fitted to the forces in 140 randomly displaced supercells, with Born charges found by perturbation theory with r²SCAN.", "The strongest bonds set the cubic forces' share, which says little of a loosely held atom.", "The carriers' medians are weighted by the heat that each mode carries, and that of the free path needn't be the product of the other two. These medians follow whichever modes still carry the heat, so more scattering can raise them.", "The carriers' speed along a direction is only its part that way, and the figures that name no direction are of the mean.", "Branches are counted from the lowest at each wavevector.", "The phonons' mesh has 1,547 wavevectors, and a listed mode's share of the heat is that of all its equivalent wavevectors together. The modes nearest Γ also stand for the longer waves that the mesh misses, so their shares, and those of the lowest frequencies, depend on the mesh.", "Tunnelling between branches is in the conductivity, and is left out of the shares of the heat and of the medians.", "The grains' walls are taken to scatter every phonon. The values by axis within one grain have the bulk crystal's tunnelling.", "Wavevectors q are in the reciprocal axes of the conventional cell.", "The remaining notes are on the crystal's structure and ground state.", "The gap in r²SCAN is typically 20 to 30% too narrow, by our tests."], "values": {"conductivity_W_per_m_K": 6.1, "conductivity_by_axis_W_per_m_K": {"a": 3.1, "b": 6.5, "c": 8.8}, "isotopically_pure_conductivity_W_per_m_K": 6.1, "conductivity_in_100_nm_grains_W_per_m_K": 3.3, "conductivity_by_axis_within_one_100_nm_grain_W_per_m_K": {"a": 1.7, "b": 3.1, "c": 4.9}, "frequency_below_which_heat_is_carried_in_100_nm_grains_cm-1": {"50%": 47, "90%": 101}, "percent_of_heat_by_the_lowest_three_branches_in_100_nm_grains": 57, "lattice_thermal_diffusivity_mm2_per_s": 4.0, "isochoric_heat_capacity_MJ_per_m3_K": 1.55, "heat_carriers": {"median_free_path_nm": 92, "median_speed_km_per_s": 1.9, "median_lifetime_ps": 43, "percent_of_heat_capacity_that_carries_half_the_heat": 0.97}, "heat_carriers_along_the_best_direction": {"median_speed_km_per_s": 1.5, "median_lifetime_ps": 33, "percent_of_heat_capacity_that_carries_half_the_heat": 0.86}, "heat_carriers_along_the_worst_direction": {"median_speed_km_per_s": 1.3, "median_lifetime_ps": 38, "percent_of_heat_capacity_that_carries_half_the_heat": 0.43}, "frequency_below_which_heat_is_carried_cm-1": {"50%": 32, "90%": 84}, "percent_of_heat_by_frequency_cm-1": {"0 to 20": 20, "20 to 40": 42, "40 to 60": 16, "60 to 80": 10, "80 to 100": 6, "100 to 120": 2, "over 120": 4}, "percent_of_heat_by_branch": {"1": 27, "2": 25, "3": 22, "4": 4, "5": 5, "6": 2, "7 to 24": 14}, "modes_that_carry_the_most_heat": [{"branch": 3, "at": "q = (0, 0, 1/17)", "equivalent_wavevectors": 2, "frequency_cm-1": 19, "speed_km_per_s": 3.8, "lifetime_ps": 220, "percent_of_heat": 2.7}, {"branch": 3, "at": "q = (0, 1/7, 1/17)", "equivalent_wavevectors": 4, "frequency_cm-1": 25, "speed_km_per_s": 3.7, "lifetime_ps": 120, "percent_of_heat": 2.4}, {"branch": 3, "at": "q = (0, 1/7, 0)", "equivalent_wavevectors": 2, "frequency_cm-1": 21, "speed_km_per_s": 4.5, "lifetime_ps": 140, "percent_of_heat": 2.0}, {"branch": 3, "at": "q = (1/13, 1/7, 1/17)", "equivalent_wavevectors": 8, "frequency_cm-1": 30, "speed_km_per_s": 3.5, "lifetime_ps": 64, "percent_of_heat": 2.0}, {"branch": 2, "at": "q = (0, 1/7, 1/17)", "equivalent_wavevectors": 4, "frequency_cm-1": 19, "speed_km_per_s": 2.8, "lifetime_ps": 180, "percent_of_heat": 2.0}, {"branch": 2, "at": "q = (1/13, 1/7, 1/17)", "equivalent_wavevectors": 8, "frequency_cm-1": 22, "speed_km_per_s": 2.6, "lifetime_ps": 100, "percent_of_heat": 1.9}, {"branch": 1, "at": "q = (1/13, 1/7, 1/17)", "equivalent_wavevectors": 8, "frequency_cm-1": 12, "speed_km_per_s": 2.1, "lifetime_ps": 140, "percent_of_heat": 1.7}, {"branch": 3, "at": "q = (1/13, 0, 1/17)", "equivalent_wavevectors": 4, "frequency_cm-1": 25, "speed_km_per_s": 3.6, "lifetime_ps": 81, "percent_of_heat": 1.6}], "heat_capacity_weighted_anharmonic_linewidth_percent_of_frequency": 1.7, "cubic_forces_at_classical_thermal_displacements_percent_of_harmonic": 18, "four_phonon_percent_of_heat_carrying_phonons_scattering": 6, "tunnelling_percent_of_conductivity": 1}, "structure": {"cell": {"a": 4.706, "b": 10.657, "c": 3.964}, "sites": [["In", "4g", 0.124, 0.1194, 0], ["S", "4g", 0.042, 0.6552, 0]], "relaxed_in": "r²SCAN", "starting_structure": "a calculated one from the Materials Project"}, "ground_state": {"method": "r²SCAN", "program": "dft", "energy_above_hull_meV_per_atom": 0, "magnetic_order": "none"}, "notes_on_the_results": {"notes": ["The conductivity would be 7% higher without four-phonon scattering, and 4% lower in the relaxation-time approximation.", "Our own correction for the longest sound waves, which phono3py's mesh samples poorly, gives 10% of the conductivity.", "By the fitted force constants, the lowest optical mode at Γ is 41 cm⁻¹, moving the atoms mostly along c, with 81% of its kinetic energy on In and 19% on S; and the lowest mode of the waves that double the cell, at q = (0, 1/2, 0), is 27 cm⁻¹, moving the atoms mostly along c, with 79% of its kinetic energy on In and 21% on S. Under 40 cm⁻¹ the fit can be off by tens of cm⁻¹, and can hide a weak instability.", "A separate calculation of its harmonic spectrum, by frozen waves, found no imaginary mode at its own wavevectors.", "The remaining notes are on the crystal's structure and ground state.", "The crystal's relaxation began in space group P2_1/c with 8 atoms in the primitive cell, and ended within 0.03 Å of the higher symmetry of space group Pnnm."]}, "run_times": {"this_property": ["Drawing of randomly displaced supercells: 1 s on 4 vCPUs (Intel Xeon).", "r²SCAN single point, 76 runs: from 7 s (40 atoms, 2×2×2 k-mesh) to 21 s (40 atoms, 10 k-points) on 16 vCPUs, summing to 13 min.", "r²SCAN single point, 68 runs: from 16 s (24 atoms, 12 k-points) to 53 s (32 atoms, 10 k-points) on 4 vCPUs, summing to 26 min.", "r²SCAN DFPT permittivity and Born charges with their ground state (8 atoms, 80 k-points, further k-points of its own for the field's response): 21 s on 16 vCPUs (AMD EPYC).", "phono3py and FourPhonon, phonon Boltzmann transport with three-phonon scattering and randomly sampled four-phonon processes, after a fit of force constants to given forces (8 atoms, 1,547 three-phonon q-points): 3.5 min on 16 vCPUs (AMD EPYC).", "Together these used 6.3 vCPU-hours."]}}